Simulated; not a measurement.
{"formula": "ErCu(TeO3)2Cl", "space_group": "P2_1/c", "property": "band gap", "method": {"name": "HSE06, without phonons or spin–orbit coupling", "program": "our DFT code", "known_error": "In our tests on nine magnetic oxides of copper, HSE06's gap was always wider than the measured one, by 1.4 eV on average."}, "notes": ["Whether the gap is direct is judged in the zone of the magnetic cell, which is twice as large as the crystal's primitive cell and folds its bands.", "Real 4f levels can lie within the gap, and absorb light below it.", "Excitations within a partly filled d shell can absorb light far below this gap.", "HSE06 with spin–orbit coupling isn't set up here for magnets.", "Spin–orbit coupling, which is left out, may change this gap.", "The remaining notes are on the crystal's structure and ground state.", "Er is calculated as trivalent, with its 4f electrons held in the core, so their moment and levels are left out. Its PAW file is pslibrary's, regenerated with an added f projector that was set by agreement with VASP.", "r²SCAN can choose the wrong magnetic order, or give one to a crystal that really has none."], "structure": {"cell": {"a": 5.365, "b": 14.855, "c": 9.09, "beta": 98.82}, "sites": [["Er", "4e", 0.2457, 0.0868, 0.4756], ["Cu", "4e", 0.2318, 0.226, 0.1798], ["Te", "4e", 0.2494, 0.6498, 0.7772], ["Te", "4e", 0.2713, 0.5904, 0.2932], ["Cl", "4e", 0.2266, 0.1038, 0.952], ["O", "4e", 0.0037, 0.1737, 0.6051], ["O", "4e", 0.0246, 0.6786, 0.2185], ["O", "4e", 0.1256, 0.5177, 0.1352], ["O", "4e", 0.3787, 0.5432, 0.8729], ["O", "4e", 0.4683, 0.1406, 0.2984], ["O", "4e", 0.4881, 0.2117, 0.5978]], "relaxed_in": "r²SCAN", "starting_structure": "a measured one from the Crystallography Open Database"}, "values": {"band_gap_eV": 3.86, "gap_type": "indirect, but nearly direct", "least_direct_gap_eV": 3.88, "band_gap_with_spin_orbit_eV": null, "sizes_of_the_largest_moments_within_atomic_spheres_μB": {"Cu": 0.75}}, "ground_state": {"method": "r²SCAN", "program": "our DFT code", "energy_above_hull_meV_per_atom": 0, "band_gap_eV": 1.92, "magnetic_order_without_4f_moments": "antiferromagnetic"}, "run_times": {"this_property": ["Our DFT code, HSE06 single point with band energies (88 atoms, 4 k-points, bands at 3 k-points, spin-polarised): 41 min on 32 vCPUs (Intel Xeon)."]}}